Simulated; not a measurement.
{"formula": "La5Ir2", "space_group": "C2/c", "property": "pair of antisites", "of": {"defect": "Ir and La on each other's sites", "charge": 0}, "method": {"name": "r²SCAN supercell, relaxed in a fixed cell", "program": "dft", "known_error": "It wasn't checked against measurement; in our tests larger cells changed it by up to 0.52 eV, and may change it by more where the two atoms aren't neighbours or leave their sites."}, "notes": ["DFT relaxed at least one pair, and any others may have been relaxed only by a learned potential (PET-OMat).", "The values leave out spin–orbit coupling."], "caution": "The crystal's structure or ground state is in some doubt; see the notes after the results.", "values": {"energy_to_exchange_two_nearby_atoms_eV": null}, "structure": {"cell": {"a": 17.014, "b": 6.845, "c": 7.393, "beta": 94.97}, "sites": [["La", "4e", 0, 0.0736, 0.25], ["La", "8f", 0.0912, 0.3935, 0.9095], ["La", "8f", 0.2157, 0.064, 0.3294], ["Ir", "8f", 0.1126, 0.2097, 0.5812]], "relaxed_in": "r²SCAN", "starting_structure": "a calculated one from the Materials Project"}, "ground_state": {"method": "r²SCAN", "program": "dft", "energy_above_hull_meV_per_atom": 0, "magnetic_order": "ferromagnetic", "kind_of_order_is_decided_in_this_method": false}, "notes_on_the_results": {"notes": ["Its energy isn't settled. No pair that was calculated stays exchanged: on relaxing, an atom goes back to its own site, or to another site of its element, or a like atom takes the site that it left.", "The remaining notes are on the crystal's structure and ground state.", "The magnetic order is undecided, since the lowest states are too close to rank with confidence. DFT often gives a metal weak moments that the real one lacks, so this one's may not be real."]}, "run_times": {"this_property": ["The learned potential PET-OMat, relaxations of a supercell with an antisite pair, 2 runs (56 atoms): 44 s (6 defect positions) and 60 s (4 defect positions) on 16 vCPUs (AMD EPYC).", "r²SCAN relaxation in a fixed cell, 11 runs (56 atoms, 12 k-points, spin-polarised): from 14 min (5 steps) to 46 min (22 steps) on 16 vCPUs (AMD EPYC), summing to 6.4 h.", "r²SCAN single point, 42 runs (spin-polarised): from 68 s (14 atoms, 48 k-points) to 18 min (56 atoms, 12 k-points) on 16 vCPUs (AMD EPYC), summing to 7.3 h.", "Together these used 221 vCPU-hours.", "Its runs, timed or not, include those on the perfect crystal."]}}